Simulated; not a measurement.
{"formula": "CaCl2", "space_group": "Pnnm", "property": "Seebeck coefficient against doping and temperature", "of": {"carriers": "electrons"}, "method": {"name": "Boltzmann equation at a constant relaxation time, on r²SCAN's bands with spin–orbit coupling and without rVV10", "program": "Our DFT code and BoltzTraP2 26.3.1", "known_error": "In our only tests with gaps over 1 eV in r²SCAN, on three oxides and TiCoSb, whose gaps reach 2.2 eV, it fell short of all 14 measured coefficients, typically by a third."}, "notes": ["BoltzTraP2 interpolated the bands from 138 k-points that symmetry leaves distinct, and misses further points near the edges by about 1 meV.", "Each mass is that of one parabolic band with as many electrons and the same conductivity or Seebeck coefficient.", "The values without an axis are for grains of all orientations side by side.", "While one sign of carrier conducts, the coefficient depends on how the relaxation time changes with energy, and not on its length. The second set of values has scattering in proportion to the density of states, which in doped crystals missed measurements by more, nearly always falling short, and sometimes had the wrong sign.", "Doping only moves the Fermi level in the static crystal's bands, which is crude at 10²¹ per cm³. Phonon drag and polarons are left out, and whether the crystal can be so doped or so heated isn't calculated.", "The remaining notes are on the crystal's structure and ground state.", "A real form can lie above another if it is made at high pressure or temperature. DFT can also misrank two forms, as r²SCAN puts rutile above anatase, and hcp Co above bcc.", "The gap of a halide in r²SCAN+rVV10 is typically 25 to 35% too narrow, by our tests."], "caution": "The crystal's structure or ground state is in some doubt; see the notes after the results.", "structure": {"cell": {"a": 6.16, "b": 6.463, "c": 4.124}, "sites": [["Ca", "2a", 0, 0, 0], ["Cl", "4g", 0.2628, 0.3402, 0]], "relaxed_in": "r²SCAN+rVV10", "starting_structure": "a measured one from the Crystallography Open Database"}, "values": {"net_doping_per_cm3": [1e+18, 1e+19, 1e+20, 1e+21], "seebeck_coefficient_microvolt_per_K": {"300 K": [-490, -295, -124, -67], "600 K": [-605, -408, -226, -122], "900 K": [-696, -499, -310, -165]}, "seebeck_coefficient_with_scattering_by_density_of_states_microvolt_per_K": {"300 K": [-434, -241, -79, 2], "600 K": [-524, -327, -141, -17], "900 K": [-586, -388, -196, -49]}, "seebeck_coefficient_by_axis_microvolt_per_K": {"a": {"300 K": [-486, -291, -120, -60], "600 K": [-595, -398, -215, -109], "900 K": [-680, -482, -293, -150]}, "b": {"300 K": [-485, -290, -119, -74], "600 K": [-600, -404, -223, -127], "900 K": [-696, -499, -311, -169]}, "c": {"300 K": [-494, -299, -129, -67], "600 K": [-611, -415, -232, -126], "900 K": [-703, -506, -316, -169]}}, "conductivity_over_relaxation_time_1e18_per_ohm_m_s": {"300 K": [0.029, 0.29, 2.8, 23], "600 K": [0.027, 0.27, 2.6, 22], "900 K": [0.024, 0.24, 2.3, 20]}, "conductivity_over_relaxation_time_by_axis_1e18_per_ohm_m_s": {"a": {"300 K": [0.021, 0.21, 2.0, 14], "600 K": [0.019, 0.19, 1.8, 13], "900 K": [0.016, 0.15, 1.5, 12]}, "b": {"300 K": [0.022, 0.22, 2.0, 16], "600 K": [0.019, 0.19, 1.8, 15], "900 K": [0.017, 0.17, 1.6, 15]}, "c": {"300 K": [0.045, 0.45, 4.4, 38], "600 K": [0.042, 0.42, 4.2, 37], "900 K": [0.039, 0.39, 3.8, 35]}}, "fermi_level_above_the_conduction_band_bottom_eV": {"300 K": [-0.08, -0.02, 0.07, 0.27], "600 K": [-0.23, -0.1, 0.03, 0.24], "900 K": [-0.4, -0.22, -0.04, 0.2]}, "conductivity_mass_in_electron_masses": {"300 K": [0.96, 0.96, 1.0, 1.2], "600 K": [1.1, 1.1, 1.1, 1.3], "900 K": [1.2, 1.2, 1.2, 1.4]}, "seebeck_mass_in_electron_masses": {"300 K": [0.98, 0.98, 1.0, 2.3], "600 K": [1.2, 1.2, 1.3, 2.3], "900 K": [1.6, 1.6, 1.7, 2.3]}, "highest_power_factor_over_relaxation_time_1e10_W_per_m_K2_s": {"300 K": 10, "600 K": 33, "900 K": 56}, "doping_at_that_power_factor_per_cm3": {"300 K": 1e+21, "600 K": 1e+21, "900 K": 1e+21}, "seebeck_coefficient_at_that_power_factor_microvolt_per_K": {"300 K": -67, "600 K": -122, "900 K": -165}, "with_a_coefficient_of_at_least_100_microvolt_per_K": {"highest_power_factor_over_relaxation_time_1e10_W_per_m_K2_s": {"300 K": 4.3}, "doping_at_that_power_factor_per_cm3": {"300 K": 1e+20}, "seebeck_coefficient_at_that_power_factor_microvolt_per_K": {"300 K": -120}}, "gap_of_these_bands_eV": 6.04}, "ground_state": {"method": "r²SCAN+rVV10", "program": "our DFT code", "energy_above_hull_meV_per_atom": 10, "magnetic_order": "none"}, "repeats": [{"of": "Boltzmann transport at a constant relaxation time", "report": ["It rests on VASP's bands in r²SCAN, with spin–orbit coupling. Only the bands were repeated. Any amount by which they were moved apart is set by the first code's gaps, and is unchecked. The interpolation, the sums and what is assumed of the scattering are the same for both codes.", "The bands then have a gap of 6.05 eV.", "At the same dopings, the Seebeck coefficients in μV/K are −490, −295, −124 and −67 at 300 K; −605, −409, −227 and −123 at 600 K; −697, −500, −310 and −165 at 900 K.", "The doped conductivities over the relaxation time, in 10¹⁸/(Ω m s), are 0.029, 0.29, 2.8 and 23 at 300 K; 0.027, 0.27, 2.6 and 22 at 600 K; 0.024, 0.24, 2.3 and 20 at 900 K."], "run_times": {"this_calculation": ["BoltzTraP2, band interpolation and Boltzmann transport (6 atoms, 15 bands, 138 irreducible k-points): 8 s on 4 vCPUs (AMD EPYC).", "BoltzTraP2, band interpolation and search for valleys (6 atoms, 15 bands, 138 irreducible k-points): 4 s on 4 vCPUs (AMD EPYC)."]}}], "notes_on_the_results": {"notes": ["The bands have a gap of 6.04 eV, against a gap of 6.07 eV without spin–orbit coupling.", "Within 0.3 eV of their bottom, the conduction bands have minima at Γ (one valley) and at the zone-boundary point k = (0, 0.5, 0.5) (one valley, shared by 2 bands, 0.22 eV higher). Here k is in the reciprocal axes of the conventional cell. Valleys with a barrier of under 15 meV between them count as one.", "The highest power factor is sought among the dopings of 10¹⁷ to 10²¹ per cm³ that give the coefficient the carriers' own sign, and leave the Fermi level within 0.5 eV of the gap. At 300, 600 and 900 K it is still rising at one of those limits. At 300 K its coefficient is under 100 μV/K in size, so the carriers' own conduction of heat would leave a poor thermoelectric.", "The remaining notes are on the crystal's structure and ground state.", "The crystal lies 10 meV per atom above another structure of this formula, one built by analogy in space group Pbca."]}, "run_times": {"this_property": ["Our DFT code, r²SCAN single point, 2 runs (6 atoms): 8 s (54 k-points) and 14 s (240 k-points) on 4 vCPUs (AMD EPYC).", "Our DFT code, r²SCAN single point with band energies, 2 runs (6 atoms, 54 k-points): 6 s (bands at 4 k-points) and 15 s (bands at 87 k-points) on 4 vCPUs (AMD EPYC).", "Our DFT code, r²SCAN+SOC single point with band energies, 2 runs (6 atoms, 54 k-points): 8 s (bands at 54 k-points) and 13 s (bands at 103 k-points) on 16 vCPUs (AMD EPYC).", "Our DFT code, r²SCAN+SOC single point with band energies (6 atoms, 54 k-points, bands at 9 k-points): 13 s on 4 vCPUs (AMD EPYC).", "BoltzTraP2, band interpolation and Boltzmann transport (6 atoms, 15 bands, 138 irreducible k-points): 7 s on 4 vCPUs (AMD EPYC).", "BoltzTraP2, band interpolation and search for valleys (6 atoms, 15 bands, 138 irreducible k-points): 3 s on 4 vCPUs (AMD EPYC).", "Together these used 10 vCPU-minutes."]}}